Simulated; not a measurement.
{"formula": "CuAgZnAl", "space_group": "P4mm", "property": "optical response and colour of a metal", "method": {"name": "r²SCAN", "program": "dft", "known_error": "In our tests on 21 metals, its reflectance near 633 nm missed the measured one by 4 percentage points in the median, but by 19 to 28 in copper, TiN and AuAl₂, and in an earlier test by 38 in VN."}, "notes": ["The spectrum is that of independent particles, without local fields or spin–orbit coupling. The free electrons' damping isn't calculated, but taken as 0.1 eV. The transitions between bands are smeared by 0.1 eV, and their lifetimes, which would smooth peaks and dips, are left out.", "A reflectance is a flat surface's at normal incidence, and the colour is that of its mirror reflection in daylight. They and ε are means over polarisations. The film is free-standing and has that mean ε, and the sunlight is AM1.5G. The sphere is far smaller than the wavelength, and a value for a range is a mean over photon energy. The dip is the lowest clear local minimum from 390 to 750 nm, and its place is only rough.", "r²SCAN puts the filled d bands of Cu and Ag too high, so any transitions from them begin too low, in a true metal by some tenths of an eV.", "The lowest plasmon is taken as the first energy at which ε₁ rises through zero with an ε₂ under 2, or under 5 if that zero is sharp. The strongest peak of energy loss can lie far higher. Over 8 eV ε₁ often grazes zero, so the plasmon can be many eV wide, and another zero could have counted. Its energy hasn't been tested against measurement."], "values": {"unscreened_plasma_energy_of_free_electrons_eV": 7.65, "least_unscreened_plasma_energy_over_polarisations_eV": 7.31, "polarisation_of_plasmon_and_onset": "none, as they are those of the mean ε", "lowest_plasmon_eV": 12.83, "interband_onset_eV": null, "reflectance_percent": {"450 nm": 68, "550 nm": 66, "633 nm": 64, "650 nm": 64}, "permittivity_at_633_nm": {"ε1": -8.1, "ε2": 26}, "dip_in_reflectance": {"wavelength_nm": 660, "reflectance_percent": 64}, "interband_ε2": {"0.5 eV": 42, "0.75 eV": 33, "1 eV": 12, "1.25 eV": 17, "1.5 eV": 27, "2 eV": 26, "3 eV": 15, "5 eV": 4.0}, "plasmonic_quality_−ε1/ε2_at_633_nm": 0.31, "colour_CIELAB": {"L*": 85, "a*": 0, "b*": -2, "C*": 2}, "sunlight_absorbed_by_an_opaque_piece_percent": 28, "daylight_through_a_10_nm_film_percent": 16, "width_of_hyperbolic_range_eV": 0.0, "absorption_of_a_small_sphere_in_water_um2_per_um3": {"400 to 700 nm": 11, "700 to 1350 nm": 4.5}, "mean_interband_ε2_from_800_to_2500_nm": 25}, "structure": {"cell": {"a": 2.957, "c": 6.504}, "sites": [["Cu", "1a", 0, 0, 0], ["Ag", "1a", 0, 0, 0.5034], ["Zn", "1b", 0.5, 0.5, 0.7784], ["Al", "1b", 0.5, 0.5, 0.2225]], "relaxed_in": "r²SCAN", "starting_structure": "a calculated one from the Alexandria database"}, "ground_state": {"method": "r²SCAN", "program": "dft", "energy_above_hull_meV_per_atom": 50, "magnetic_order": "none"}, "notes_on_the_results": {"notes": ["The free electrons' plasma energy is 7.65 eV (7.8 across c and 7.3 along c). With the transitions between bands, the lowest plasmon lies at 12.83 eV, where the mean ε₁ rises through zero and ε₂, with the free electrons' part, is 1.2.", "Up to 8 eV, the mean ε₂ of the transitions between bands has local peaks of 47 at 0.6 eV and 27 at 1.6 eV. It is already over 1 at 0.3 eV, the lowest energy that is looked at, so no onset is given. A clear window, in which it stays under 1 just above the plasmon, is looked for only where the plasmon lies under 5 eV.", "At 633 nm, depending on the polarisation, it reflects 62% across c and 68% along c, a contrast of 6 points.", "The absorption of a small sphere of it in water has no strong, clear peak between 0.5 and 5 eV, but rises to 133 μm² per μm³ by 5 eV. The sphere's plasmon needs ε₁ near −3.5 and a small ε₂."]}, "run_times": {"this_property": ["r²SCAN single point with independent-particle optics (4 atoms, 1,024 k-points, 46 bands, k·p interpolation between the k-points): 48 s on 4 vCPUs (AMD EPYC)."]}}